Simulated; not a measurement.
{"formula": "Li2Se", "space_group": "Fm-3m", "property": "lattice thermal conductivity", "of": {"temperature_K": 300}, "method": {"name": "the phonons' Boltzmann equation with three-phonon, four-phonon and isotope scattering, and wave-like tunnelling between branches, on forces from r²SCAN", "program": "The DFT code, phono3py 4.13 and FourPhonon 1.3, with our own scripts for the force constants", "known_error": "In our test of r²SCAN near 300 K on 44 crystals that are bonded in three dimensions, it lay typically 13% above single crystals' measured values and 50% above polycrystals', and one in ten was off by a factor of 2."}, "notes": ["The conductivity is a mean over directions, for the perfect lattice as it is at 0 K, whether or not that survives to this temperature.", "The force constants were fitted to the forces in 70 randomly displaced supercells, with Born charges found by perturbation theory with r²SCAN.", "The strongest bonds set the cubic forces' share, which says little of a loosely held atom.", "The carriers' medians are weighted by the heat that each mode carries, and that of the free path needn't be the product of the other two. These medians follow whichever modes still carry the heat, so more scattering can raise them.", "Branches are counted from the lowest at each wavevector.", "The phonons' mesh has 4,913 wavevectors, and a listed mode's share of the heat is that of all its equivalent wavevectors together. The modes nearest Γ also stand for the longer waves that the mesh misses, so their shares, and those of the lowest frequencies, depend on the mesh.", "Tunnelling between branches is in the conductivity, and is left out of the shares of the heat and of the medians.", "The grains' walls are taken to scatter every phonon.", "Wavevectors q are in the reciprocal axes of the conventional cell.", "The remaining notes are on the crystal's structure and ground state.", "The gap in r²SCAN is typically 20 to 30% too narrow, by our tests."], "caution": "The crystal's structure or ground state is in some doubt; see the notes after the results.", "values": {"conductivity_W_per_m_K": 11, "isotopically_pure_conductivity_W_per_m_K": 12, "conductivity_in_100_nm_grains_W_per_m_K": 7.1, "frequency_below_which_heat_is_carried_in_100_nm_grains_cm-1": {"50%": 93, "90%": 295}, "percent_of_heat_by_the_lowest_three_branches_in_100_nm_grains": 82, "lattice_thermal_diffusivity_mm2_per_s": 5.5, "isochoric_heat_capacity_MJ_per_m3_K": 2.02, "heat_carriers": {"median_free_path_nm": 35, "median_speed_km_per_s": 2.8, "median_lifetime_ps": 12, "percent_of_heat_capacity_that_carries_half_the_heat": 2.2}, "frequency_below_which_heat_is_carried_cm-1": {"50%": 72, "90%": 271}, "percent_of_heat_by_frequency_cm-1": {"0 to 50": 32, "50 to 100": 38, "100 to 150": 18, "150 to 200": 0, "200 to 250": 0, "250 to 300": 6, "300 to 350": 5, "over 350": 1}, "percent_of_heat_by_branch": {"1": 29, "2": 29, "3": 31, "4": 1, "5": 3, "6": 4, "7 to 9": 3}, "modes_that_carry_the_most_heat": [{"branch": 3, "at": "q = (2/17, 0, 0)", "equivalent_wavevectors": 6, "frequency_cm-1": 32, "speed_km_per_s": 4.8, "lifetime_ps": 150, "percent_of_heat": 5.0}, {"branch": 1, "at": "q = (1/17, 1/17, 1/17)", "equivalent_wavevectors": 8, "frequency_cm-1": 18, "speed_km_per_s": 3.0, "lifetime_ps": 180, "percent_of_heat": 3.4}, {"branch": 2, "at": "q = (1/17, 1/17, 1/17)", "equivalent_wavevectors": 8, "frequency_cm-1": 18, "speed_km_per_s": 3.0, "lifetime_ps": 180, "percent_of_heat": 3.4}, {"branch": 3, "at": "q = (3/17, 1/17, 1/17)", "equivalent_wavevectors": 24, "frequency_cm-1": 53, "speed_km_per_s": 4.6, "lifetime_ps": 32, "percent_of_heat": 3.0}, {"branch": 3, "at": "q = (1/17, 1/17, 1/17)", "equivalent_wavevectors": 8, "frequency_cm-1": 29, "speed_km_per_s": 5.0, "lifetime_ps": 56, "percent_of_heat": 3.0}, {"branch": 1, "at": "q = (2/17, 2/17, 0)", "equivalent_wavevectors": 12, "frequency_cm-1": 28, "speed_km_per_s": 2.9, "lifetime_ps": 140, "percent_of_heat": 2.9}, {"branch": 3, "at": "q = (2/17, 2/17, 0)", "equivalent_wavevectors": 12, "frequency_cm-1": 46, "speed_km_per_s": 4.7, "lifetime_ps": 32, "percent_of_heat": 1.8}, {"branch": 1, "at": "q = (3/17, 3/17, 1/17)", "equivalent_wavevectors": 24, "frequency_cm-1": 42, "speed_km_per_s": 2.7, "lifetime_ps": 58, "percent_of_heat": 1.6}], "heat_capacity_weighted_anharmonic_linewidth_percent_of_frequency": 1.9, "cubic_forces_at_classical_thermal_displacements_percent_of_harmonic": 26, "four_phonon_percent_of_heat_carrying_phonons_scattering": 9, "tunnelling_percent_of_conductivity": 2}, "structure": {"cell": {"a": 5.985}, "sites": [["Li", "8c", 0.25, 0.25, 0.25], ["Se", "4a", 0, 0, 0]], "relaxed_in": "r²SCAN", "starting_structure": "a measured one from the Crystallography Open Database"}, "ground_state": {"method": "r²SCAN", "program": "dft", "energy_above_hull_meV_per_atom": 0, "magnetic_order": "none"}, "notes_on_the_results": {"notes": ["The conductivity would be 11% higher without four-phonon scattering, and 3% lower in the relaxation-time approximation.", "Our own correction for the longest sound waves, which phono3py's mesh samples poorly, gives 8% of the conductivity.", "By the fitted force constants, the lowest optical mode at Γ is 283 cm⁻¹, with 85% of its kinetic energy on Li and 15% on Se; and the lowest mode of the waves that double the cell, at L, is 87 cm⁻¹, moving the atoms mostly across the wavevector, with 93% of its kinetic energy on Se. A mode can be low because its atoms are heavy, so these shares needn't show which atom is held most loosely.", "A separate calculation of its harmonic spectrum, by frozen waves, found no imaginary mode at its own wavevectors.", "The remaining notes are on the crystal's structure and ground state.", "Learned potentials relaxed some other structures of this formula and put them higher, and DFT didn't calculate them, so one may still be lower."]}, "run_times": {"this_property": ["Drawing of randomly displaced supercells: 1 s on 4 vCPUs (AMD EPYC).", "r²SCAN single point, 68 runs: from 7 s (18 atoms, 18 k-points) to 16 s (30 atoms, 16 k-points) on 4 vCPUs (AMD EPYC), summing to 13 min.", "r²SCAN single point, 6 runs (30 atoms): from 7 s (18 k-points) to 15 s (48 k-points) on 16 vCPUs (AMD EPYC), summing to 64 s.", "r²SCAN DFPT permittivity and Born charges with their ground state (3 atoms, 6×6×6 k-mesh, further k-points of its own for the field's response): 7 s on 4 vCPUs (AMD EPYC).", "phono3py and FourPhonon, phonon Boltzmann transport with three-phonon scattering and randomly sampled four-phonon processes, after a fit of force constants to given forces (3 atoms, 4,913 three-phonon q-points): 74 s on 16 vCPUs (Intel Xeon).", "Together these used 89 vCPU-minutes."]}}